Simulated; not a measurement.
{"formula": "LaInO3", "space_group": "Pnma", "property": "cell", "units": {"volume": "Å³ per atom", "a": "Å", "b": "Å", "c": "Å"}, "notes": ["The measured volume is a single paper's, mostly at room temperature, and other papers' can differ from it by 1 or 2%.", "A calculated cell leaves out zero-point and thermal expansion, unless its method names them.", "The starting structure is a measured one from the Crystallography Open Database, with 20 atoms in the primitive cell.", "A method without structure_from relaxed the crystal itself. Its time sums all of its runs on this crystal, with any search of magnetic orders. A method with structure_from starts from that ground state, whose runs its time leaves out, and so does one with relaxed_again_from, which then relaxes the crystal by its own method. Runs on elements and free atoms, which many crystals share, are mostly left out too. Machines differ, so like runs' times can differ severalfold. K-points are counted before symmetry."], "calculated": {"the local density approximation": [{"method": "LDA", "program": "our DFT code", "values": {"volume": 13.53, "a": 5.895, "b": 8.124, "c": 5.651}, "vCPU_hours": 0.096, "longest_run": "Our DFT code, LDA single point (20 atoms, 36 k-points, spin-polarised): 20 s on 4 vCPUs (Intel Xeon)"}], "GGAs": [{"method": "AM05", "program": "VASP 6.6.1", "values": {"volume": 13.95, "a": 5.944, "b": 8.23, "c": 5.703}}, {"method": "BLYP", "program": "our DFT code", "values": {"volume": 14.99, "a": 6.075, "b": 8.457, "c": 5.837}, "vCPU_hours": 0.089, "longest_run": "Our DFT code, BLYP single point (20 atoms, 144 k-points): 16 s on 4 vCPUs (AMD EPYC)"}, {"method": "PBE", "program": "VASP 6.6.1", "values": {"volume": 14.45, "a": 6.006, "b": 8.34, "c": 5.768}}, {"method": "PBE", "program": "our DFT code", "values": {"volume": 14.47, "a": 6.007, "b": 8.346, "c": 5.771}, "vCPU_hours": 0.082, "longest_run": "Our DFT code, PBE single point (20 atoms, 144 k-points): 16 s on 4 vCPUs (AMD EPYC)"}, {"method": "PBEsol", "program": "our DFT code", "values": {"volume": 13.92, "a": 5.942, "b": 8.217, "c": 5.701}, "vCPU_hours": 0.086, "longest_run": "Our DFT code, PBEsol single point (20 atoms, 150 k-points): 15 s on 4 vCPUs (AMD EPYC)"}, {"method": "PBEsol", "program": "VASP 6.6.1", "values": {"volume": 13.9, "a": 5.941, "b": 8.212, "c": 5.698}}, {"method": "revPBE", "program": "our DFT code", "values": {"volume": 14.75, "a": 6.038, "b": 8.42, "c": 5.803}, "vCPU_hours": 0.097, "longest_run": "Our DFT code, revPBE single point (20 atoms, 144 k-points): 15 s on 4 vCPUs (AMD EPYC)"}, {"method": "RPBE", "program": "our DFT code", "values": {"volume": 14.86, "a": 6.05, "b": 8.45, "c": 5.815}, "vCPU_hours": 0.088, "longest_run": "Our DFT code, RPBE relaxation (20 atoms, 36 k-points, 7 steps): 14 s on 4 vCPUs (AMD EPYC)"}], "GGAs with dispersion forces": [{"method": "BEEF-vdW", "program": "VASP 6.6.1", "values": {"volume": 14.61, "a": 6.027, "b": 8.365, "c": 5.798}}, {"method": "optB86b-vdW", "program": "VASP 6.6.1", "values": {"volume": 14.13, "a": 5.974, "b": 8.255, "c": 5.731}}, {"method": "optB88-vdW", "program": "VASP 6.6.1", "values": {"volume": 14.3, "a": 5.995, "b": 8.289, "c": 5.754}}, {"method": "PBE+D3", "program": "our DFT code", "values": {"volume": 14.18, "a": 5.977, "b": 8.273, "c": 5.736}, "vCPU_hours": 0.12, "longest_run": "Our DFT code, PBE+D3 single point (20 atoms, 150 k-points): 15 s on 4 vCPUs (AMD EPYC)"}, {"method": "rev-vdW-DF2", "program": "VASP 6.6.1", "values": {"volume": 14.17, "a": 5.98, "b": 8.263, "c": 5.736}}, {"method": "revPBE+D3", "program": "our DFT code", "values": {"volume": 14.2, "a": 5.979, "b": 8.278, "c": 5.739}, "vCPU_hours": 0.099, "longest_run": "Our DFT code, revPBE+D3 single point (20 atoms, 150 k-points): 14 s on 4 vCPUs (AMD EPYC)"}, {"method": "rVV10", "program": "VASP 6.6.1", "values": {"volume": 14.62, "a": 6.042, "b": 8.348, "c": 5.798}}, {"method": "vdW-DF-cx", "program": "VASP 6.6.1", "values": {"volume": 13.98, "a": 5.955, "b": 8.223, "c": 5.711}}, {"method": "vdW-DF2", "program": "VASP 6.6.1", "values": {"volume": 15.26, "a": 6.123, "b": 8.481, "c": 5.875}}, {"method": "vdW-DF3-opt2", "program": "VASP 6.6.1", "values": {"volume": 14.1, "a": 5.973, "b": 8.244, "c": 5.727}}], "meta-GGAs": [{"method": "LAK", "program": "VASP 6.6.1", "values": {"volume": 14.51, "a": 6.002, "b": 8.348, "c": 5.792}}, {"method": "MS2", "program": "VASP 6.6.1", "values": {"volume": 13.99, "a": 5.939, "b": 8.245, "c": 5.714}}, {"method": "revTPSS", "program": "VASP 6.6.1", "values": {"volume": 14.12, "a": 5.974, "b": 8.251, "c": 5.73}}, {"method": "r²SCAN", "program": "our DFT code", "values": {"volume": 14.08, "a": 5.95, "b": 8.251, "c": 5.735}, "vCPU_hours": 0.092, "H100_GPU_hours": 0.0018, "longest_run": "Our DFT code, r²SCAN single point with band energies (20 atoms, 36 k-points, bands at 72 k-points): 50 s on 4 vCPUs (Intel Xeon Platinum 8375C)"}, {"method": "r²SCAN", "program": "VASP 6.6.1", "values": {"volume": 14.07, "a": 5.949, "b": 8.25, "c": 5.733}}, {"method": "r²SCAN", "program": "ABINIT 10.8.3", "values": {"volume": 14.11, "a": 5.956, "b": 8.255, "c": 5.742}}, {"method": "r²SCAN+D3", "program": "our DFT code", "values": {"volume": 13.95, "a": 5.934, "b": 8.222, "c": 5.72}, "vCPU_hours": 0.11, "longest_run": "Our DFT code, r²SCAN+D3 relaxation (20 atoms, 36 k-points, 5 steps): 16 s on 4 vCPUs (AMD EPYC)"}, {"method": "r²SCAN+D4", "program": "our DFT code", "values": {"volume": 13.98, "a": 5.936, "b": 8.23, "c": 5.723}, "vCPU_hours": 0.096, "longest_run": "Our DFT code, r²SCAN+D4 single point (20 atoms, 150 k-points): 17 s on 4 vCPUs (AMD EPYC)"}, {"method": "r²SCAN+rVV10", "program": "our DFT code", "values": {"volume": 13.94, "a": 5.934, "b": 8.217, "c": 5.719}, "vCPU_hours": 0.087, "longest_run": "Our DFT code, r²SCAN+rVV10 single point with band energies (20 atoms, 36 k-points, bands at 72 k-points): 23 s on 4 vCPUs (Intel Xeon 6975P-C)"}, {"method": "SCAN", "program": "VASP 6.6.1", "values": {"volume": 13.98, "a": 5.929, "b": 8.239, "c": 5.724}}], "hybrid functionals": [{"method": "B3LYP", "program": "our DFT code", "values": {"volume": 14.46, "a": 6.001, "b": 8.34, "c": 5.778}, "vCPU_hours": 0.43, "H100_GPU_hours": 0.0018, "longest_run": "Our DFT code, B3LYP relaxation (20 atoms, 18 k-points, 7 steps): 48 s on 16 vCPUs (AMD EPYC)"}, {"method": "HSE06", "program": "our DFT code", "values": {"volume": 13.99, "a": 5.94, "b": 8.242, "c": 5.716}, "vCPU_hours": 0.43, "H100_GPU_hours": 0.0018, "longest_run": "Our DFT code, r²SCAN single point with band energies (20 atoms, 36 k-points, bands at 72 k-points): 64 s on 4 vCPUs (Intel Xeon)"}, {"method": "HSE06", "program": "VASP 6.6.1", "values": {"volume": 13.98, "a": 5.939, "b": 8.24, "c": 5.712}}, {"method": "HSE06+D3", "program": "our DFT code", "values": {"volume": 13.64, "a": 5.898, "b": 8.155, "c": 5.672}, "vCPU_hours": 0.48, "longest_run": "Our DFT code, HSE06+D3 relaxation (20 atoms, 18 k-points, 5 steps): 46 s on 16 vCPUs (AMD EPYC)"}, {"method": "HSEsol", "program": "our DFT code", "values": {"volume": 13.65, "a": 5.899, "b": 8.159, "c": 5.671}, "vCPU_hours": 1.7, "H100_GPU_hours": 0.0018, "longest_run": "Our DFT code, HSEsol relaxation (20 atoms, 18 k-points, 6 steps): 4.7 min on 16 vCPUs (AMD EPYC)"}, {"method": "PBE0", "program": "our DFT code", "values": {"volume": 13.99, "a": 5.94, "b": 8.239, "c": 5.717}, "vCPU_hours": 0.35, "H100_GPU_hours": 0.0018, "longest_run": "Our DFT code, PBE0 relaxation (20 atoms, 18 k-points, 5 steps): 37 s on 16 vCPUs (AMD EPYC)"}, {"method": "r²SCAN0", "program": "our DFT code", "values": {"volume": 13.82, "a": 5.912, "b": 8.198, "c": 5.703}, "vCPU_hours": 0.69, "H100_GPU_hours": 0.0018, "longest_run": "Our DFT code, r²SCAN0 relaxation (20 atoms, 18 k-points, 5 steps): 1.9 min on 16 vCPUs (AMD EPYC)"}, {"method": "r²SCANh", "program": "our DFT code", "values": {"volume": 13.97, "a": 5.934, "b": 8.228, "c": 5.721}, "vCPU_hours": 0.19, "H100_GPU_hours": 0.0042, "longest_run": "Our DFT code, r²SCAN single point with band energies (20 atoms, 36 k-points, bands at 72 k-points): 33 s on 4 vCPUs (Intel Xeon 6975P-C)"}]}, "without_a_value": [{"methods": ["r²SCAN-L in VASP"], "why": "Our set-up doesn't run it."}, {"methods": ["OFR2 in VASP"], "why": "Our set-up doesn't run it."}]}